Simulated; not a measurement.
{"formula": "Bi12FeO20", "space_group": "I222", "property": "piezoelectric response", "method": {"name": "r²SCAN+U (U = 2.5 eV on Fe), from the Berry phases and stresses of strained cells, the Born charges and the vibrations at Γ, at 0 K, with those charges from Berry phases, and with the electronic permittivity in HSE06, in its magnetic order", "program": "dft", "known_error": "In our tests of r²SCAN on three crystals like wurtzite, d₃₃ was 2 to 20% from the measured one, and a soft crystal's coefficients, or those whose electrons' and atoms' parts largely cancel, can be much further off; none of those tests was on a magnet."}, "notes": ["Perturbation theory here doesn't take r²SCAN with spin, so the electronic permittivity, on which k² and g rest in part, is HSE06's. In our tests HSE06's electronic permittivity was 5% below the measured one in MnO, and 7 to 25% below PBEsol+U's in four oxides.", "The coefficients are the independent ones of one domain, in Voigt's notation, with x along a and y in the plane of a and b. e is for a held strain, and d for a free crystal.", "The values leave out spin–orbit coupling.", "The remaining notes are on the crystal's structure and ground state.", "In our tests on oxides, the gap in r²SCAN with a U missed measured ones by 0.5 eV on average, and was about as often too wide as too narrow.", "r²SCAN+U can choose the wrong magnetic order, or give one to a crystal that really has none.", "With a U, an order of the d orbitals can distort a crystal far more than it really does."], "caution": "The crystal's structure or ground state is in some doubt; see the notes after the results.", "values": {"largest_longitudinal_e_C_per_m2": 1.56, "largest_longitudinal_d_pC_per_N": 37.3, "largest_shear_d_pC_per_N": 90.0, "size_of_hydrostatic_d_pC_per_N": 0.0, "largest_longitudinal_g_mV_m_per_N": 71.1, "largest_thickness_coupling_k2_percent": 5.8, "largest_shear_thickness_coupling_k2_percent": 19.9, "largest_clamped_film_e31f_C_per_m2": 2.28, "largest_harvesting_figure_GPa": 10.2, "e_C_per_m2": {"e14": -1.62, "e25": -1.24, "e36": -1.19}, "d_pC_per_N": {"d14": -90.0, "d25": -60.0, "d36": -44.0}, "elastic_constants_GPa": {"C11": 116, "C12": 26.7, "C13": 30.6, "C22": 131, "C23": 28.8, "C33": 127, "C44": 18.0, "C55": 20.7, "C66": 27.1}}, "structure": {"cell": {"a": 10.168, "b": 10.181, "c": 10.26}, "sites": [["Bi", "8k", 0.0177, 0.1761, 0.6811], ["Bi", "8k", 0.1752, 0.3183, 0.9825], ["Bi", "8k", 0.1805, 0.4829, 0.322], ["Fe", "2a", 0, 0, 0], ["O", "8k", 0.0112, 0.3688, 0.2558], ["O", "8k", 0.0864, 0.1103, 0.1078], ["O", "8k", 0.136, 0.2518, 0.5123], ["O", "8k", 0.1959, 0.1969, 0.8031], ["O", "8k", 0.2469, 0.4894, 0.8675]], "relaxed_in": "r²SCAN+U (U = 2.5 eV on Fe)", "starting_structure": "a guess, made by putting other elements into another crystal's structure, and relaxing or resizing it with learned potentials"}, "ground_state": {"method": "r²SCAN+U", "program": "dft", "energy_above_hull_meV_per_atom": 18, "magnetic_order": "ferromagnetic", "kind_of_order_is_decided_in_this_method": false}, "notes_on_the_results": {"notes": ["The longitudinal e is largest in size along (x, y, z) = (0.58, 0.58, 0.58), at −1.56 C/m². Of that, −0.17 comes from the electrons with the atoms held, and −1.39 from the atoms' shifts.", "A plate's most nearly longitudinal thickness vibration has a coupling k² of up to 5.8%, with the plate's normal along (x, y, z) = (0.57, 0.57, 0.58). Along it, the static permittivity with the cell held is 49.6, and the stiffness against stretching is 90 GPa. A shear thickness vibration's k² is up to 19.9%, with the normal along (x, y, z) = (0.67, 0.75, 0.00). Its motion is along (x, y, z) = (0.00, 0.00, 1.00), with an e of 1.42 C/m² in size and a stiffness at zero field of 19.2 GPa. The static permittivity along that normal is 47.9.", "In a film that its substrate holds in the plane, the transverse coefficient e₃₁,f, which is the charge on its faces for a stretch in the plane, is up to 2.28 C/m² in size, with the film's normal along (x, y, z) = (0.82, 0.41, 0.39). With that normal, e₃₁,f is +2.28 C/m² for a stretch along (x, y, z) = (−0.01, −0.68, 0.73), against +0.34 for one across that. Of the +2.28, +0.19 comes from the electrons with the atoms held, and +2.09 from the atoms' shifts, to which the vibration at 39 cm⁻¹ (86% Bi and 14% O, by kinetic energy) gives +1.33. The harvesting figure e₃₁,f²/ε is up to 10.2 GPa, with the normal along (x, y, z) = (0.80, 0.43, 0.41), where the film's relative permittivity is 57.2.", "In size, the largest longitudinal d is 37.3 pC/N, along (x, y, z) = (0.58, 0.58, 0.58). The largest voltage coefficient g of a plate with electrodes on its faces, which is d over the free crystal's permittivity, both along its normal, is 71.1 mV m/N, along (x, y, z) = (0.54, 0.61, 0.58). The largest shear coefficient of any cut is 90.0 pC/N in size, with the field along a, and the shear in the plane normal to the field. The crystal isn't polar, so an equal pressure on all sides gives no polarisation.", "For comparison, the crystal was relaxed again and calculated wholly in PBEsol, with a U of 3.5 eV on Fe. Its volume there is 2.3% smaller. That gives a largest longitudinal e of 0.95 C/m² and d of 20.5 pC/N. That relaxation, and any run in PBEsol with phonons or Berry phases, count in this record's times, but not in its values.", "The remaining notes are on the crystal's structure and ground state.", "The crystal's relaxation began in space group I23 with 33 atoms in the primitive cell, and didn't keep that symmetry.", "The magnetic order is undecided, since the lowest states are too close to rank with confidence. The spins lie 8.8 Å or more apart and hardly couple, so they would be paramagnetic at all but the lowest temperatures.", "The gap depends on the order: in r²SCAN+U and on the same k-points, another state, with opposed spins and no net moment, has a gap that is 0.06 eV wider.", "The ground state's band edges weren't searched for again with spin–orbit coupling, so its gap with that may be too wide."]}, "run_times": {"this_property": ["r²SCAN+U finite-difference Γ-point phonons with their ground state, 2 runs (33 atoms, spin-polarised): 62 min (45 k-points) and 7.0 h (192 k-points) on 16 vCPUs (AMD EPYC).", "r²SCAN+U single point with Berry-phase polarisation, 58 runs (33 atoms, 5×5×5 k-mesh, spin-polarised): 5.8 to 25 min each on 16 vCPUs, summing to 11 h.", "HSE06 single point (33 atoms, 3×3×3 k-mesh, spin-polarised): 15 min on 16 vCPUs (AMD EPYC).", "HSE06 DFPT permittivity and Born charges with their ground state (33 atoms, 3×3×3 k-mesh, spin-polarised): 87 min on 32 vCPUs (AMD EPYC).", "PBEsol+U single point, 2 runs (33 atoms, 3×3×3 k-mesh, spin-polarised): 50 to 63 s each on 4 vCPUs (AMD EPYC).", "PBEsol+U single point, 2 runs (33 atoms, spin-polarised): 35 s (72 k-points) and 56 s (128 k-points) on 16 vCPUs (AMD EPYC).", "PBEsol+U search for the lowest filling of the orbitals (33 atoms, 4 k-points, spin-polarised, light settings): 25 s on 4 vCPUs (AMD EPYC).", "PBEsol+U relaxation (33 atoms, 32 k-points, spin-polarised, 7 steps): 52 s on 16 vCPUs (AMD EPYC).", "PBEsol+U single point with band energies, 3 runs (33 atoms, 72 k-points, spin-polarised): from 39 s (bands at 13 k-points) to 78 s (bands at 51 k-points) on 16 vCPUs (AMD EPYC), summing to 2.9 min.", "PBEsol+U DFPT Γ-point phonons, permittivity and Born charges with their ground state (33 atoms, 72 k-points, 192-point k-mesh for the field's response in a reduced basis, spin-polarised): 1.7 h on 32 vCPUs (AMD EPYC).", "PBEsol+U single point with Berry-phase polarisation, 7 runs (33 atoms, 6×6×6 k-mesh, spin-polarised): 5.5 to 23 min each on 32 vCPUs (AMD EPYC), summing to 77 min.", "Together these used 455 vCPU-hours."]}}